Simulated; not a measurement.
{"formula": "KHg2UCl6", "space_group": "Fm-3m", "property": "refractive index and optical absorption", "method": {"name": "r²SCAN+U by independent particles, moved to HSE06's gap, without excitons, local fields, phonons or spin–orbit coupling", "program": "dft", "known_error": "We have no test on magnets, and in our tests on 54 other crystals with direct gaps over 1.2 eV, it missed the refractive index measured below the gap by 3% on average."}, "notes": ["Spin–orbit coupling, which is left out, splits a partly filled f shell, and may change the gap and this spectrum markedly.", "The onsets share the error of HSE06's gap. We have no test on such magnets, and in our tests on four magnetic dioxides of actinides HSE06 missed the measured gap by 0.3 eV on average.", "The remaining notes are on the crystal's structure and ground state.", "The ground state's moments on uranium are the spins alone, without the orbital moments that spin–orbit coupling brings. The real moments on uranium, and their order, may be quite different, or they may vanish.", "In our tests on UO₂, CeO₂ and CeF₃, the gap in r²SCAN+U was about 1 to 3 eV too narrow (against the measured gaps in Chen and Kaltsoyannis, J. Phys. Chem. C 126, 11426, 2022; Lukens et al., Chemical Science, 2023; and Itoh et al., Journal of Luminescence, 2009).", "With spin–orbit coupling a gap in r²SCAN+U is usually too narrow, so it needn't be nearer the real one than the gap without.", "r²SCAN+U can choose the wrong magnetic order, or give one to a crystal that really has none."], "caution": "Some of these results are doubtful; see the notes after them.", "values": {"refractive_index_at_long_wavelengths": 1.83, "electronic_permittivity": 3.34, "refractive_index_at_589_nm": 1.74, "abbe_number": null, "onset_of_direct_absorption_at_1_per_μm_eV": 1.88, "onset_above_band_gap_eV": 0.07, "onset_of_direct_absorption_at_10_per_μm_eV": 3.49, "direct_absorption_at_589_nm_per_μm": 2.2, "efficiency_of_an_ideal_solar_cell_0.5_μm_thick_by_direct_absorption_percent": 15.1}, "structure": {"cell": {"a": 11.339}, "sites": [["K", "4a", 0, 0, 0], ["Hg", "8c", 0.25, 0.25, 0.25], ["U", "4b", 0.5, 0.5, 0.5], ["Cl", "24e", 0.2767, 0, 0]], "relaxed_in": "r²SCAN+U (U = 1 eV on uranium)", "starting_structure": "a calculated one from the Alexandria database"}, "ground_state": {"method": "r²SCAN+U", "program": "dft", "energy_above_hull_meV_per_atom": 142, "magnetic_order": "ferromagnetic", "kind_of_order_is_decided_in_this_method": false}, "notes_on_the_results": {"notes": ["Every transition is moved up by 0.67 eV, which makes the least direct gap 1.88 eV, as in HSE06. The band gap in HSE06 is 1.81 eV, and without a phonon or the flip of a spin nothing is absorbed between the two.", "The transition across r²SCAN+U's least direct gap, at W, is weak: its Kane energy 2|p|²/m is 0.04 eV, as a mean over polarisations. That is summed over the 2 transitions within about 0.03 eV of the lowest. No transition at that point up to 3.0 eV higher has a mean Kane energy of 1 eV.", "Up to 9 eV, the mean ε₂, smoothed by 0.1 eV, has 8 peaks, of which the lowest in energy and the most prominent are 0.78 at 2.0 eV, 2.1 at 4.0 eV, 4.2 at 5.8 eV and 5.6 at 7.3 eV.", "Light of 589 nm lies above the direct gap, so the index there is the real part of a complex one, which we haven't tested and which can change fast with the wavelength. The index doesn't rise from 656 nm to 486, where it is 2.16 and 1.89, so it has no Abbe number.", "Sunlight (AM1.5G) offers 19.4 mA/cm² above the band gap of 1.81 eV, of which a film 500 nm thick on a mirror, with no reflection at its front, absorbs 11.0 by direct transitions. With only the radiative loss of a perfect absorber with that gap, a film's efficiency would be 15.1%.", "In a magnet one shift for all transitions is crude, and those within an ion's own shell, which colour many such crystals, are missing. With uranium, spin–orbit coupling could lower the edge by anything from almost nothing to about 1.2 eV, and no value from this spectrum is corrected for that. If p, d or f levels of Hg and uranium form a band edge, spin–orbit coupling mixes them, which can brighten a weak or forbidden transition, though not one that parity forbids. r²SCAN+U misplaces the f levels of uranium, so the transitions from or to them are unreliable.", "The remaining notes are on the crystal's structure and ground state.", "The magnetic order is undecided, since the lowest states are too close to rank with confidence. The spins lie 8.0 Å or more apart and hardly couple, so they would be paramagnetic at all but the lowest temperatures."]}, "run_times": {"this_property": ["HSE06 single point with band energies, 2 runs (10 atoms, 3×3×3 k-mesh, bands at 3 k-points, spin-polarised): 1.8 to 1.9 min each on 16 vCPUs (Intel Xeon).", "PBEsol+U single point, 2 runs (10 atoms, 2×2×2 k-mesh, spin-polarised): 7 s each on 4 vCPUs (Intel Xeon).", "PBEsol+U search for the lowest filling of the orbitals (10 atoms, 2×2×2 k-mesh, spin-polarised, light settings): 1.7 min on 4 vCPUs (Intel Xeon).", "r²SCAN+U single point with independent-particle optics, 2 runs (10 atoms, 128 k-points, spin-polarised): 70 s (1 k-point for the optics, 30 empty bands) and 8.9 min (74 empty bands, k·p interpolation between the k-points) on 4 vCPUs (Intel Xeon).", "Together these used 1.8 vCPU-hours."]}}